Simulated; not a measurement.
{"series": "Al(CH3CH(CH2)CH3)2(CH3CH(CH3)O)* → Al(CH3CH(CH2)CH3)(CH3CH(CH3)O)* + CH3CH(CH2)CH3* (CH3CH(CH2)CH3 is isobutyl, C4H9), on the clean faces of conductors", "what_changes": "the face", "about": "These values are gathered from the members' own records, and the series may have further members that aren't given here. A pair of members is compared in the methods that have both. The methods disagree on it if two put it in opposite orders, each by more than any stated margin, and it's otherwise too close to tell if one is within that margin. Signs are counted likewise. A percentage is null where the mean size is within the margin. Agreement between methods doesn't show that they're right.", "quantities": [{"quantity": "the reaction's energy, in eV", "methods_and_checks": ["Plane-wave PAW DFT. rev-vdW-DF2 made the structures and vibrations, from starts that learned potentials proposed, and r²SCAN+rVV10, optB88-vdW and RPBE are single points on those structures. optB88-vdW is close kin to rev-vdW-DF2, so their agreement shows little, and RPBE has no dispersion, so it binds large fragments too weakly. A star marks what is adsorbed. Each fragment is alone in its cell on a clean face, where a film that grows is crowded and rough. Energies are electronic, with no zero-point energy unless they say so. Against 9 binding energies of H, O and small molecules on Ru, Rh and Ir, derived from measurements, the mean absolute error was 0.33 eV (29% of the mean size) in rev-vdW-DF2, 0.49 (43%) in r²SCAN+rVV10, 0.33 (29%) in optB88-vdW and 0.29 (25%) in RPBE. In rev-vdW-DF2, all of them were too strong. RPBE's error is mostly that of NH₃ and two alkanes, which it binds too weakly or not at all. In rev-vdW-DF2, 7 differences between them of over 0.2 eV (0.61 on average) were 25% off, and 100% had the right sign. So rev-vdW-DF2 missed our pass mark (0.2 eV and 25%, with differences under 50% off and 85% right in sign). Trends between faces are barely tested. No measured case had a halogen, a precursor or a large ligand, or was on Mo or a compound. In all 26 whole reactions that were checked against tabulated enthalpies (of metal halides, carbonyls and RuO₄), all four methods put the way from the gaseous precursor to the film too far uphill, by a mean 1.6 to 1.9 eV a molecule (47% to 57% of the mean size). Their spread doesn't show this error, and how it's shared among the steps is unknown."], "members": [{"member": "Al₃Ti(110)", "rev-vdW-DF2": -0.24, "r²SCAN+rVV10": -0.23, "optB88-vdW": -0.19, "RPBE": -0.43}, {"member": "γ-TiAl(110)", "rev-vdW-DF2": -0.13, "r²SCAN+rVV10": -0.05, "optB88-vdW": -0.13, "RPBE": -0.5}], "agreement": {"margin": 0.05, "all methods but RPBE": {"on_each_member's_sign": {"agree": 1, "disagree": 0, "too_close_to_tell": 1}, "on_each_pair's_order": {"agree": 1, "disagree": 0}}, "all methods": {"on_each_member's_sign": {"agree": 1, "disagree": 0, "too_close_to_tell": 1}, "on_each_pair's_order": {"agree": 0, "disagree": 1}}, "r²SCAN+rVV10 against rev-vdW-DF2": {"on_each_member's_sign": {"agree": 1, "disagree": 0, "too_close_to_tell": 1}, "on_each_pair's_order": {"agree": 1, "disagree": 0}, "mean_difference": 0.045, "mean_absolute_difference_as_percent_of_the_mean_size": 24.3, "mean_absolute_difference_in_changes_between_members_as_percent_of_their_mean_size": 63.6}, "optB88-vdW against rev-vdW-DF2": {"on_each_member's_sign": {"agree": 2, "disagree": 0}, "on_each_pair's_order": {"agree": 1, "disagree": 0}, "mean_difference": 0.025, "mean_absolute_difference_as_percent_of_the_mean_size": 13.5, "mean_absolute_difference_in_changes_between_members_as_percent_of_their_mean_size": 45.5}, "RPBE against rev-vdW-DF2": {"on_each_member's_sign": {"agree": 2, "disagree": 0}, "on_each_pair's_order": {"agree": 0, "disagree": 1}, "mean_difference": -0.28, "mean_absolute_difference_as_percent_of_the_mean_size": 151.4, "mean_absolute_difference_in_changes_between_members_as_percent_of_their_mean_size": 163.6}}}, {"quantity": "the barrier, as the rise from the reactants to the highest of them, the top and the products, in eV", "methods_and_checks": ["Plane-wave PAW DFT. rev-vdW-DF2 made the structures and vibrations, from starts that learned potentials proposed, and r²SCAN+rVV10, optB88-vdW and RPBE are single points on those structures. optB88-vdW is close kin to rev-vdW-DF2, so their agreement shows little, and RPBE has no dispersion, so it binds large fragments too weakly. A star marks what is adsorbed. Each fragment is alone in its cell on a clean face, where a film that grows is crowded and rough. Energies are electronic, with no zero-point energy unless they say so. Against 15 barriers of small molecules on Ru, Rh, Ir and NiAl, derived from measurements (three are those of functionals that match molecular beams, one of them RPBE), the mean absolute error was 0.41 eV (46% of the mean size) in rev-vdW-DF2, 0.50 (55%) in r²SCAN+rVV10, 0.35 (39%) in optB88-vdW and 0.16 (18%) in RPBE. On average rev-vdW-DF2 put the 7 from the gas 0.56 eV (77%) too low, the 5 splittings on the surface 0.29 eV (31%) too low and the 3 recombinations 0.28 eV (22%) too high. In rev-vdW-DF2, 29 differences between them of over 0.2 eV (0.87 on average) were 58% off, and 86% had the right sign. So rev-vdW-DF2 missed our pass mark (0.2 eV and 25%, with differences under 50% off and 85% right in sign). RPBE met it. Trends between faces are barely tested. No measured case had a halogen, a precursor or a large ligand, or was on Mo or a silicide. In all 26 whole reactions that were checked against tabulated enthalpies (of metal halides, carbonyls and RuO₄), all four methods put the way from the gaseous precursor to the film too far uphill, by a mean 1.6 to 1.9 eV a molecule (47% to 57% of the mean size). Their spread doesn't show this error, and how it's shared among the steps is unknown."], "members": [{"member": "Al₃Ti(110)", "note": "On the lowest proposed path DFT found no saddle, and its start relaxed straight to the products.", "rev-vdW-DF2": 0.0, "r²SCAN+rVV10": 0.0, "optB88-vdW": 0.03, "RPBE": 0.16}, {"member": "γ-TiAl(110)", "rev-vdW-DF2": 0.09, "r²SCAN+rVV10": 0.11, "optB88-vdW": 0.09, "RPBE": 0.08}], "agreement": {"margin": 0.05, "all methods but RPBE": {"on_each_member's_sign": {"agree": 1, "disagree": 0, "too_close_to_tell": 1}, "on_each_pair's_order": {"agree": 1, "disagree": 0}}, "all methods": {"on_each_member's_sign": {"agree": 1, "disagree": 0, "too_close_to_tell": 1}, "on_each_pair's_order": {"agree": 0, "disagree": 1}}, "r²SCAN+rVV10 against rev-vdW-DF2": {"on_each_member's_sign": {"agree": 1, "disagree": 0, "too_close_to_tell": 1}, "on_each_pair's_order": {"agree": 1, "disagree": 0}, "mean_difference": 0.01, "mean_absolute_difference_as_percent_of_the_mean_size": null, "mean_absolute_difference_in_changes_between_members_as_percent_of_their_mean_size": 22.2}, "optB88-vdW against rev-vdW-DF2": {"on_each_member's_sign": {"agree": 1, "disagree": 0, "too_close_to_tell": 1}, "on_each_pair's_order": {"agree": 1, "disagree": 0}, "mean_difference": 0.015, "mean_absolute_difference_as_percent_of_the_mean_size": null, "mean_absolute_difference_in_changes_between_members_as_percent_of_their_mean_size": 33.3}, "RPBE against rev-vdW-DF2": {"on_each_member's_sign": {"agree": 1, "disagree": 0, "too_close_to_tell": 1}, "on_each_pair's_order": {"agree": 0, "disagree": 1}, "mean_difference": 0.075, "mean_absolute_difference_as_percent_of_the_mean_size": null, "mean_absolute_difference_in_changes_between_members_as_percent_of_their_mean_size": 188.9}}}]}